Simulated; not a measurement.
{"formula": "SrCa2Pd2", "space_group": "P4/mbm", "property": "Bader charges", "method": {"name": "r²SCAN, with Bader's analysis of the density", "program": "our DFT code", "known_error": "In our tests on over 100 crystals, our DFT code's and VASP's mean charges of an element differed by 0.01 e in the median, and by about 0.3 e at most, in perchlorates, where our DFT code's match a calculation with all the electrons."}, "notes": ["A Bader charge is not an oxidation state: in a salt it's usually smaller, and in an alloy it also counts how the atoms share the space.", "Our own script averages the atoms' charges, and gives any maximum of the density on a bond between two like atoms of a non-metal or metalloid to those atoms.", "Electrons between the atoms, as in an electride, count as an atom's unless the density has a maximum there."], "structure": {"cell": {"a": 7.981, "c": 4.199}, "sites": [["Sr", "2a", 0, 0, 0], ["Ca", "4h", 0.1559, 0.6559, 0.5], ["Pd", "4g", 0.3749, 0.8749, 0]], "relaxed_in": "r²SCAN", "starting_structure": "a calculated one from the Open Quantum Materials Database"}, "values": {"mean_charges_e": {"Sr": 0.88, "Ca": 1.29, "Pd": -1.74}, "mean_basin_volumes_Å3": {"Sr": 26.7, "Ca": 16.0, "Pd": 37.5}}, "ground_state": {"method": "r²SCAN", "program": "our DFT code", "energy_above_hull_meV_per_atom": 63, "magnetic_order": "none"}, "run_times": {"this_property": ["Our DFT code, r²SCAN single point with Bader charges (10 atoms, 350 k-points): 24 s on 4 vCPUs (AMD EPYC)."]}}